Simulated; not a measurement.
{"material": "amorphous SiO₂/largely crystalline HfO₂ with an oxide layer of 75% Po and 25% Dy", "family": "dipole layers between amorphous silica and largely crystalline hafnia", "design": {"dopant": "Dy", "codopant": "Po", "share": 75}, "added_cations_1e14_per_cm2": {"Dy": 1.81, "Po": 5.44}, "method": "Learned potentials made this structure. NEP89 quenched the two films, and PET-MAD relaxed them, and then, with every mass set to 25 u, melted the middle of the stack at 5000 K, held it at 3200 K for 4.5 ps, cooled it to 1400 K in 9 ps and then to 100 K, and relaxed it. r²SCAN in our DFT code at 500 eV (PAW, Γ point, dipole correction) then relaxed it for up to 12 steps, towards 0.12 eV/Å. Atoms tagged 0 stayed where the potentials put them, and those tagged 2 moved as one body. The undoped stacks' and crystalline oxides' values were calculated beforehand in our DFT code, with the same PAW files. A threshold shift is the vacuum step of a blank, which is the same stack with a layer of HfO₂, less this stack's. The learned potential is poor for open 4f shells, so it melted Y in place of Dy, and only the DFT relaxation tells the two apart. There Dy is trivalent, with its 4f electrons held in the core, so their levels are left out of the gap.", "check_against_measurements": "This method missed its check: for six elements, differences between mean shifts were 0.32 V off, where 0.25 was allowed and predicting no change gives 0.44. That supports a large change's direction, and not its size. The other quantities are unchecked. Measured with Dy alone, in other stacks: about −0.25 V from a 1 nm cap, of which an unknown share reached the interface (Van Elshocht et al., Journal of Vacuum Science and Technology B 27, 209, 2009). No measured shift was compared for Po.", "limits": "There is no silicon channel, gate metal or fixed charge, and the layer was put at the interface by hand. The potentials have no explicit long-range electrostatics. PET-MAD's energies favour large dipoles more than r²SCAN's do, so it probably exaggerates differences between layers. The slab's free faces can set its gap. The melt's height is fixed by an assumed volume for each oxide, which the added thickness mostly repeats.", "note": "This is one small glass. Its step scatters from glass to glass by 0.6 to 1.2 V, depending on the layer, so only the mean of many is a prediction. A state's shares are as our DFT code divides it among the atoms, and another division would give other shares.", "caution": "Some of these results are doubtful; see the notes after them.", "zero_of_the_shifts": "The blank only adds HfO₂ to HfO₂, which should shift nothing, yet its vacuum step lies 0.26 ± 0.05 V from that of the stack with no layer, for an unknown cause. So the zero of these shifts is unsure by about that much, and those from the blank were mostly more negative than the measured ones.", "threshold_shift_of_all_cells_V": {"mean": -0.756, "standard_error": 0.068, "cells": 127, "mean_from_the_stack_with_no_layer": -0.495}, "r2SCAN": {"vacuum_step_hafnia_less_silica_eV": -2.039, "slab_gap_eV": 3.1, "highest_filled_state_shares": {"O": 0.95, "Si": 0.03, "Hf": 0.0, "Po": 0.0, "Dy": 0.01}, "lowest_empty_state_shares": {"O": 0.48, "Si": 0.0, "Hf": 0.18, "Po": 0.34, "Dy": 0.0}, "threshold_shift_V": 0.937, "largest_force_left_eV_per_angstrom": 0.66, "dopants": {"Dy": {"effective_coordination_number": 5.14, "oxygen_bond_angstrom": 2.24, "share_of_its_oxygens_on_Si": 0.3, "share_of_its_oxygens_on_Hf": 0.3}, "Po": {"effective_coordination_number": 3.93, "oxygen_bond_angstrom": 2.104, "share_of_its_oxygens_on_Si": 0.2, "share_of_its_oxygens_on_Hf": 0.65}}, "Si_O_Si_bridges": 43, "oxygens_on_one_Si": 10, "O_O_bonds": 0}, "structure_from_the_learned_potentials": {"cell_angstrom": [10.5, 10.5, 29.0], "elements": "O Si O Si O O Si Si O Si O Si O O O O Si O O O O Si Si O O O Si O O O O O Si O O O O Si O O O O Si O O Si Si Si O O O Si O O Si O O O O O O Si Si O O O O O Si Si Si Si O O O O O Hf O Hf O Hf O O O O Hf O O O Hf O O O Hf Hf O O O O O Hf O O O Hf O O O O O Hf Hf Hf Hf Hf Hf O O Hf O O O O Hf Hf O Hf O O Hf O Hf O O O O Hf Hf Hf O O O O O O O O Po O Po O Po O O Po Po Po Dy O O O O Dy O O O", "tags": "11000111100000111010100001100110101010001001010000001100100111111111110012121112111122121221121111122122122212211212212221221212222211112212121111111111111111111111111", "positions_angstrom": [[1.631, 2.242, 19.085], [6.799, 3.685, 10.606], [5.775, 4.204, 5.291], [0.482, 7.724, 5.934], [7.397, 4.171, 7.301], [2.556, 3.604, 9.678], [5.699, 10.23, 10.676], [7.954, 10.183, 12.71], [5.254, 3.632, 11.17], [7.151, 4.893, 5.854], [1.87, 5.605, 8.169], [2.647, 4.184, 8.18], [4.549, 8.046, 6.192], [10.038, 4.964, 7.166], [6.993, 2.609, 9.407], [7.09, 5.097, 9.884], [6.434, 6.526, 9.56], [0.224, 9.252, 5.39], [7.602, 7.659, 9.456], [6.677, 8.81, 7.305], [7.771, 3.438, 11.882], [1.114, 0.074, 5.842], [10.056, 5.0, 5.534], [2.691, 8.866, 8.095], [0.391, 0.531, 7.21], [0.401, 7.416, 12.037], [1.724, 3.47, 11.06], [0.072, 7.45, 7.51], [1.223, 1.496, 5.061], [10.295, 6.011, 9.72], [9.419, 3.878, 14.16], [8.544, 4.627, 5.03], [3.094, 8.762, 9.671], [0.797, 4.043, 5.054], [4.829, 1.066, 11.072], [3.434, 2.932, 5.345], [6.863, 10.268, 9.53], [5.918, 7.465, 6.823], [4.088, 4.281, 7.444], [10.306, 6.548, 5.052], [7.216, 5.173, 13.787], [8.363, 1.619, 7.396], [0.286, 5.98, 8.19], [1.399, 5.011, 11.578], [2.669, 10.062, 5.896], [10.084, 7.915, 13.425], [9.507, 0.617, 8.018], [7.537, 9.067, 8.65], [5.611, 6.534, 8.115], [2.092, 7.518, 5.882], [8.942, 9.605, 8.123], [4.738, 3.371, 6.248], [9.256, 5.468, 12.029], [9.945, 1.069, 9.5], [7.131, 2.637, 7.785], [1.788, 3.089, 7.308], [9.892, 6.7, 14.456], [5.706, 2.26, 7.018], [6.842, 6.506, 5.886], [0.687, 8.878, 14.143], [6.492, 9.811, 12.044], [8.417, 4.467, 12.991], [4.474, 2.41, 11.948], [5.618, 6.852, 10.92], [2.848, 2.744, 11.982], [4.646, 9.206, 9.984], [7.795, 0.335, 14.166], [2.13, 9.651, 10.527], [10.08, 1.213, 11.089], [0.081, 5.988, 11.31], [1.808, 2.898, 5.67], [3.081, 8.616, 6.53], [3.946, 0.075, 18.493], [1.996, 8.971, 23.966], [8.614, 0.802, 11.7], [5.496, 8.969, 23.962], [8.208, 1.01, 17.824], [0.37, 6.942, 19.854], [8.795, 10.48, 20.386], [3.747, 2.572, 23.528], [5.009, 7.663, 19.78], [3.842, 2.14, 18.538], [9.12, 7.938, 19.756], [9.529, 5.323, 20.2], [3.749, 4.041, 22.137], [7.248, 4.04, 22.146], [7.041, 8.144, 20.126], [2.005, 6.528, 23.911], [1.975, 10.277, 20.372], [0.246, 4.044, 22.15], [7.246, 2.567, 23.533], [10.075, 1.114, 15.719], [5.74, 2.402, 19.216], [8.996, 6.527, 23.918], [3.752, 9.268, 19.93], [3.65, 5.952, 19.589], [6.244, 4.352, 17.178], [7.193, 8.93, 18.314], [2.341, 7.705, 19.751], [2.0, 3.72, 23.958], [7.25, 1.315, 21.947], [8.343, 0.077, 16.087], [3.755, 6.569, 21.952], [0.239, 1.318, 21.952], [2.37, 0.815, 14.276], [5.499, 5.158, 22.434], [0.244, 9.29, 22.152], [7.249, 6.568, 21.956], [8.804, 8.78, 12.902], [3.745, 9.289, 22.146], [8.994, 3.718, 23.966], [10.343, 5.087, 15.698], [6.828, 4.364, 19.048], [3.748, 7.82, 23.539], [10.482, 3.776, 19.429], [0.246, 7.823, 23.546], [8.996, 5.159, 22.442], [3.654, 8.06, 12.807], [5.498, 1.275, 23.898], [7.247, 7.82, 23.542], [3.745, 1.314, 21.946], [8.524, 5.698, 16.48], [7.249, 9.287, 22.148], [5.498, 6.525, 23.912], [6.607, 5.548, 15.621], [0.245, 2.571, 23.536], [1.655, 6.151, 15.728], [5.497, 10.403, 22.429], [0.248, 6.57, 21.96], [8.994, 8.971, 23.97], [1.995, 10.407, 22.435], [5.494, 3.717, 23.959], [8.562, 7.408, 17.63], [1.708, 5.206, 20.194], [3.631, 9.276, 15.729], [1.32, 9.907, 17.697], [1.995, 1.279, 23.903], [8.995, 10.407, 22.436], [7.401, 1.148, 19.597], [2.0, 5.16, 22.436], [7.267, 6.362, 18.942], [8.993, 1.276, 23.909], [0.098, 7.024, 17.828], [5.402, 5.046, 20.303], [1.286, 3.573, 15.304], [4.654, 5.634, 15.039], [6.169, 10.322, 16.244], [3.667, 6.527, 17.608], [5.22, 8.713, 17.036], [9.298, 8.89, 16.411], [0.497, 0.464, 19.129], [4.901, 2.304, 13.485], [3.85, 6.406, 11.806], [5.764, 10.076, 20.363], [6.674, 7.488, 16.151], [4.349, 0.84, 15.031], [3.244, 4.946, 16.334], [0.561, 2.017, 14.235], [2.102, 9.628, 12.63], [0.264, 2.764, 11.152], [8.451, 3.016, 19.564], [3.917, 2.151, 16.548], [3.549, 4.129, 18.568], [1.149, 8.349, 16.236], [0.53, 0.454, 12.116], [10.496, 4.264, 17.624], [2.977, 7.161, 10.126]]}, "structure_after_r2SCAN": {"cell_angstrom": [10.5, 10.5, 29.0], "elements": "O Si O Si O O Si Si O Si O Si O O O O Si O O O O Si Si O O O Si O O O O O Si O O O O Si O O O O Si O O Si Si Si O O O Si O O Si O O O O O O Si Si O O O O O Si Si Si Si O O O O O Hf O Hf O Hf O O O O Hf O O O Hf O O O Hf Hf O O O O O Hf O O O Hf O O O O O Hf Hf Hf Hf Hf Hf O O Hf O O O O Hf Hf O Hf O O Hf O Hf O O O O Hf Hf Hf O O O O O O O O Po O Po O Po O O Po Po Po Dy O O O O Dy O O O", "tags": "11000111100000111010100001100110101010001001010000001100100111111111110012121112111122121221121111122122122212211212212221221212222211112212121111111111111111111111111", "positions_angstrom": [[1.129, 2.625, 18.664], [6.708, 3.673, 10.588], [5.775, 4.204, 5.291], [0.482, 7.724, 5.934], [7.397, 4.171, 7.301], [2.605, 3.645, 9.694], [5.635, 10.273, 10.621], [7.942, 10.398, 12.545], [5.218, 3.597, 11.288], [7.151, 4.893, 5.854], [1.87, 5.605, 8.169], [2.647, 4.184, 8.18], [4.549, 8.046, 6.192], [10.038, 4.964, 7.166], [6.902, 2.606, 9.394], [6.982, 5.106, 9.923], [6.387, 6.558, 9.578], [0.224, 9.252, 5.39], [7.587, 7.663, 9.467], [6.677, 8.81, 7.305], [7.749, 3.384, 11.798], [1.114, 0.074, 5.842], [10.056, 5.0, 5.534], [2.691, 8.866, 8.095], [0.391, 0.531, 7.21], [0.283, 7.443, 11.905], [1.723, 3.548, 11.044], [0.072, 7.45, 7.51], [1.223, 1.496, 5.061], [10.246, 5.938, 9.692], [9.061, 3.983, 14.176], [8.544, 4.627, 5.03], [3.024, 8.826, 9.686], [0.797, 4.043, 5.054], [4.682, 1.076, 10.966], [3.434, 2.932, 5.345], [6.83, 10.268, 9.506], [5.918, 7.465, 6.823], [4.088, 4.281, 7.444], [10.306, 6.548, 5.052], [6.97, 5.308, 13.375], [8.363, 1.619, 7.396], [0.286, 5.98, 8.19], [1.422, 5.08, 11.586], [2.669, 10.062, 5.896], [9.988, 8.115, 13.187], [9.507, 0.617, 8.018], [7.537, 9.067, 8.65], [5.611, 6.534, 8.115], [2.092, 7.518, 5.882], [8.942, 9.605, 8.123], [4.738, 3.371, 6.248], [9.274, 5.419, 12.01], [10.039, 1.135, 9.44], [7.131, 2.637, 7.785], [1.788, 3.089, 7.308], [9.636, 7.061, 14.361], [5.706, 2.26, 7.018], [6.842, 6.506, 5.886], [0.614, 9.091, 13.838], [6.429, 10.028, 12.03], [8.257, 4.51, 12.852], [4.386, 2.353, 11.936], [5.558, 6.934, 10.92], [2.786, 2.762, 11.996], [4.603, 9.223, 9.956], [8.048, 0.657, 13.975], [2.122, 9.781, 10.561], [10.089, 1.357, 11.012], [0.06, 5.978, 11.266], [1.808, 2.898, 5.67], [3.081, 8.616, 6.53], [3.664, 0.768, 17.865], [1.52, 9.553, 23.388], [8.58, 0.94, 11.476], [5.02, 9.55, 23.384], [7.139, 1.654, 17.229], [-0.042, 7.407, 19.308], [8.184, 10.915, 19.758], [3.271, 3.153, 22.95], [4.599, 8.338, 19.183], [3.347, 2.806, 18.412], [8.758, 8.445, 19.105], [8.997, 5.813, 19.663], [3.273, 4.623, 21.559], [6.772, 4.621, 21.568], [6.696, 8.839, 19.501], [1.529, 7.11, 23.332], [1.55, 10.836, 19.81], [-0.23, 4.626, 21.571], [6.769, 3.148, 22.954], [9.789, 1.506, 16.18], [5.26, 3.15, 19.015], [8.519, 7.109, 23.339], [3.257, 9.899, 19.236], [3.25, 6.584, 19.097], [5.715, 4.832, 16.848], [6.848, 9.447, 17.584], [1.897, 8.234, 19.115], [1.524, 4.301, 23.38], [6.774, 1.896, 21.368], [7.794, 0.33, 15.946], [3.278, 7.151, 21.374], [-0.238, 1.9, 21.373], [1.943, 1.181, 14.431], [5.023, 5.74, 21.856], [-0.232, 9.871, 21.574], [6.773, 7.149, 21.377], [8.728, 8.971, 12.643], [3.268, 9.871, 21.567], [8.518, 4.3, 23.388], [10.09, 5.367, 15.547], [6.488, 4.969, 18.642], [3.271, 8.402, 22.96], [10.03, 4.15, 19.191], [-0.23, 8.404, 22.967], [8.52, 5.741, 21.864], [3.657, 8.319, 12.728], [5.021, 1.857, 23.32], [6.77, 8.401, 22.964], [3.269, 1.896, 21.368], [8.148, 5.861, 16.209], [6.772, 9.868, 21.569], [5.021, 7.107, 23.333], [6.339, 5.757, 15.171], [-0.232, 3.153, 22.958], [1.425, 6.391, 15.407], [5.021, 10.985, 21.851], [-0.228, 7.152, 21.382], [8.518, 9.552, 23.392], [1.518, 10.988, 21.856], [5.017, 4.299, 23.38], [8.217, 7.736, 17.084], [1.247, 5.752, 19.735], [3.231, 9.412, 15.279], [1.296, 10.219, 17.294], [1.518, 1.861, 23.324], [8.518, 10.988, 21.857], [6.808, 1.755, 19.145], [1.523, 5.742, 21.858], [6.798, 6.987, 18.43], [8.516, 1.858, 23.331], [-0.279, 7.186, 17.292], [4.976, 5.706, 19.766], [0.981, 3.834, 15.04], [4.41, 5.918, 14.532], [5.814, 10.37, 15.349], [3.495, 7.016, 17.071], [4.923, 8.829, 16.411], [9.099, 9.32, 16.156], [0.096, 0.856, 18.343], [4.7, 1.968, 13.475], [3.822, 6.618, 11.856], [5.298, 10.716, 19.771], [6.45, 7.711, 15.579], [3.82, 1.219, 15.288], [3.04, 5.255, 15.929], [0.064, 2.14, 14.371], [2.224, 10.025, 12.669], [0.237, 2.913, 11.052], [8.047, 3.47, 19.133], [3.454, 2.96, 16.455], [2.974, 4.754, 18.203], [0.927, 8.569, 15.903], [0.492, 0.698, 12.139], [10.172, 4.52, 17.364], [2.871, 7.246, 10.168]]}, "notes_on_the_results": {"known_limit": "Where our DFT code holds a lanthanide's 4f shell in the core, it uses pslibrary's PAW files with an added f projector. That projector was set by agreement with VASP, so a repeat in VASP isn't wholly independent. "}, "run_times": ["melt and quench of 2 cells with the learned potential PET-MAD, 64 runs (167 atoms): 2,096 to 4,806 s each on 4 vCPUs (AMD EPYC, Intel Xeon).", "r²SCAN relaxation in our DFT code, 128 runs (167 atoms): 538 to 2,374 s each on 16 vCPUs (AMD EPYC, Intel Xeon).", "HSE06 single point in our DFT code, 4 runs (167 atoms): 766 to 1,958 s each on 16 vCPUs (AMD EPYC, Intel Xeon)."]}